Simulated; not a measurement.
{"formula": "In", "space_group": "Im-3m", "property": "optical response and colour of a metal", "method": {"name": "r²SCAN", "program": "dft", "known_error": "In our tests on 21 metals, its reflectance near 633 nm missed the measured one by 4 percentage points in the median, but by 19 to 28 in copper, TiN and AuAl₂, and in an earlier test by 38 in VN."}, "notes": ["The spectrum is that of independent particles, without local fields or spin–orbit coupling. The free electrons' damping isn't calculated, but taken as 0.1 eV. The transitions between bands are smeared by 0.1 eV, and their lifetimes, which would smooth peaks and dips, are left out.", "A reflectance is a flat surface's at normal incidence, and the colour is that of its mirror reflection in daylight. They and ε are means over polarisations. The film is free-standing and has that mean ε, and the sunlight is AM1.5G. The sphere is far smaller than the wavelength, and a value for a range is a mean over photon energy.", "The lowest plasmon is taken as the first energy at which ε₁ rises through zero with an ε₂ under 2, or under 5 if that zero is sharp. The strongest peak of energy loss can lie far higher. Over 8 eV ε₁ often grazes zero, so the plasmon can be many eV wide, and another zero could have counted. Its energy hasn't been tested against measurement."], "caution": "The crystal's structure or ground state is in some doubt; see the notes after the results.", "values": {"unscreened_plasma_energy_of_free_electrons_eV": 10.74, "lowest_plasmon_eV": 10.95, "interband_onset_eV": null, "reflectance_percent": {"450 nm": 92, "550 nm": 93, "633 nm": 93, "650 nm": 93}, "permittivity_at_633_nm": {"ε1": -44, "ε2": 12}, "interband_ε2": {"0.5 eV": 13, "0.75 eV": 23, "1 eV": 53, "1.25 eV": 64, "1.5 eV": 33, "2 eV": 9.9, "3 eV": 3.1, "5 eV": 0.66}, "plasmonic_quality_−ε1/ε2_at_633_nm": 3.6, "colour_CIELAB": {"L*": 97, "a*": 0, "b*": 0, "C*": 0}, "sunlight_absorbed_by_an_opaque_piece_percent": 9, "daylight_through_a_10_nm_film_percent": 15, "absorption_of_a_small_sphere_in_water_um2_per_um3": {"400 to 700 nm": 2.8, "700 to 1350 nm": 0.91}, "mean_interband_ε2_from_800_to_2500_nm": 41}, "measured": ["Measured on In (I4/mmm): plasma energy 10.9 eV (unrestricted Drude plus two-Lorentz fit)."], "structure": {"cell": {"a": 3.763}, "sites": [["In", "2a", 0, 0, 0]], "relaxed_in": "r²SCAN", "starting_structure": "a calculated one from the Open Quantum Materials Database"}, "ground_state": {"method": "r²SCAN", "program": "dft", "energy_above_hull_meV_per_atom": 24, "magnetic_order": "none"}, "notes_on_the_results": {"notes": ["With the transitions between bands, the lowest plasmon lies at 10.95 eV, where the mean ε₁ rises through zero and ε₂, with the free electrons' part, is 0.11.", "Up to 8 eV, the mean ε₂ of the transitions between bands has a local peak of 70 at 1.2 eV. It is already over 1 at 0.3 eV, the lowest energy that is looked at, so no onset is given. But it falls under 1 higher up. Counting only energies below 5 eV, it stays there longest from 4.32 eV, and that stretch lasts up to 23 eV, as far as is looked. A clear window, in which it stays under 1 just above the plasmon, is looked for only where the plasmon lies under 5 eV.", "The absorption of a small sphere of it in water has no strong, clear peak between 0.5 and 5 eV, but rises to 79 μm² per μm³ by 5 eV. The sphere's plasmon needs ε₁ near −3.5 and a small ε₂.", "The remaining notes are on the crystal's structure and ground state.", "Another structure of this formula, a measured one (COD 2100456) in space group I4/mmm, lies 24 meV per atom below the crystal."]}, "run_times": {"this_property": ["r²SCAN single point with independent-particle optics (1 atom, 13×13×13 k-mesh, 17 bands, k·p interpolation between the k-points): 12 s on 4 vCPUs (AMD EPYC)."]}}